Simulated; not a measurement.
{"formula": "Ge", "space_group": "Fd-3m", "property": "the elastic constants, and the bulk, shear and Young's moduli", "method": {"name": "small strains, starting from the crystal as relaxed in r²SCAN+rVV10", "program": "our DFT code", "run_in": "r²SCAN+rVV10", "as_run": ["Our DFT code strained the relaxed crystal, in r²SCAN+rVV10."], "in_general": "The cell is strained slightly along each independent direction, its atoms are relaxed, and the elastic constants are read from the stresses, in the ground state's own method and magnetic order. The moduli are Hill's means for a dense polycrystal at 0 K. They say how a perfect crystal gives at first, and nothing of when it yields or breaks. Our DFT code, VASP or ABINIT gives the forces and stresses, and our own scripts fit the constants to them. Outside our DFT code they also relax the atoms, and they correct VASP's stress for its cutoff."}, "notes": ["Our DFT code strained the relaxed crystal, in r²SCAN+rVV10."], "values": {"bulk_modulus_in_GPa": 74, "shear_modulus_in_GPa": 55, "Young's_modulus_in_GPa": 133}, "structure": {"origin_choice": 2, "cell": {"a": 5.653}, "sites": [["Ge", "8a", 0.125, 0.125, 0.125]], "relaxed_in": "r²SCAN+rVV10", "starting_structure": "a measured one from the Crystallography Open Database"}, "notes_on_the_results": {"notes": ["Elastic constants in GPa (atoms relaxed under strains of about 1%): C₁₁ = 129, C₁₂ = 46.8, C₄₄ = 67.9.", "A polycrystal, by Hill's mean: bulk modulus 74.1 GPa, shear modulus 55.5 GPa, Young's modulus 133 GPa, Poisson's ratio 0.20."]}, "run_times": {"this_calculation": ["Our DFT code, r²SCAN+rVV10 relaxation in a fixed cell for the elastic constants, 2 runs (2 atoms, 21×21×21 k-mesh, 2 steps): 10 to 33 s each on 16 vCPUs (Intel Xeon)."]}}